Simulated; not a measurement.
{"property": "capture of carriers at a defect's level", "host": "Hf₀.₅Zr₀.₅O₂ in hafnia's polar orthorhombic form, with Hf and Zr in alternate (001) planes", "formula": "HfZrO4", "space_group": "Pc", "defect": "Cu on a site of Hf", "symbol": "Cu_Hf", "level": "(+2/+1)", "method": "Every value is calculated by DFT, and not measured, in our plane-wave PAW DFT code. Each is under its method's name: the screened hybrid HSE06; DD-r²SCAN, which is r²SCAN with a share of 1/ε∞ = 0.205 of unscreened exact exchange; the middle-range hybrid HISS; or plain r²SCAN, whose gap is too narrow. The cell has 144 sites, on r²SCAN's lattice, with one mean-value k-point and smooth cutoffs centred on 510 eV (HSE06 and HISS) and 540 eV (DD-r²SCAN and r²SCAN). Each charge's start came from a search of many sites, shapes and spins in r²SCAN and HSE06. HSE06 relaxed those starts. To find two states that a downhill path joins, one charge's structure is then given the other charge and relaxed. Each method relaxed both states at those spins, and followed each along the line through the minima, with closed shells kept unpolarised. Lower electronic states were searched for at both minima's structures, and not at the other points. The points take a looser SCF tolerance than the default, which moved a test's energy by under 0.2 meV. Where the carrier leaves its orbital on the defect, the difference of the two curves is extended as a straight line. Levels have Kumagai and Oba's correction (Phys. Rev. B 89, 195205), and count from that method's own band edges. The ions beyond the cell are added, as a second vibration that a point charge displaces, to the relaxation energies, Huang–Rhys factors, light, barriers and cross-sections. Cross-sections follow Alkauskas, Yan and Van de Walle (Phys. Rev. B 90, 075202), on each method's anharmonic curves. All take HSE06's electron–phonon coupling with the bands within 26 meV of the edge, uncorrected for the cell's charge, and a point charge's Sommerfeld factor at HSE06's harmonic mean mass. That analysis is by our own code. There is no spin–orbit coupling, dispersion term, vibrational entropy or narrowing of the gap by vibrations.", "lab_check": {"result": "This kind missed most of the marks that were set before it was compared with measurements. Only its levels passed. The figures are HSE06's, mostly for Si, Ge and GaN, and no gate oxide or silicon nitride was checked.", "levels": "Passed in HSE06 and DD-r²SCAN, and missed in the other two. 55 of 57 were found, and missed by 0.13 eV on average (10% of the gap), and by up to 0.67. DD-r²SCAN's missed by 0.13, HISS's by 0.18 and r²SCAN's by 0.28. Differences within a host missed by 0.14 eV, which is 90% of their mean size, though those over 0.2 eV had the right sign in 93% of pairs. The only three in oxides (Ga₂O₃ and ZnO) were all about 0.4 eV too shallow (34 to 71% of their depth). HSE06's gaps of GaN and AlN are 8% too narrow, and the other hybrids' 5 to 16% too wide. Oxides' gaps may be further off.", "relaxation_energies": "Missed. 20 were too large by 0.17 eV on average (53% of the measured mean), as an offset and not a factor, and the other hybrids' were larger still. In GaN about 0.07 eV of that comes from how the measured ones are defined. Changes within a host were good to 28%, and those over 0.1 eV had the right sign in 96% of pairs. Ten phonon energies were 37% too low, largely as they leave out the ions beyond the cell.", "light": "Missed. All 16 energies were too low, by 0.45 eV on average (17%; DD-r²SCAN's missed by 12% and HISS's by 11%) and by up to 1.3 in ZnO, though changes over 0.2 eV within a host all had the right sign. Ten widths in GaN were within 11% on average, but their order was unreliable.", "cross_sections": "Missed badly. 30 of 44 got a value. The 16 that release under three times their relaxation energy were off by a median factor of 10, and by up to 10⁵. The other 14 were off by a median factor of about 6,000, and by up to 10¹⁰ or more, nearly all too low, as were all 7 at attractive centres.", "barriers": "Missed. The cross-sections' own had a value for only 11, which missed by 0.02 eV on average, or as much as their size. Of the 16 classical barriers on the curves, 8 were under 0.1 eV, and the rest were 0.12 to 2.3 eV. So a high barrier or a small cross-section here doesn't show that the real capture is slow."}, "known_error": "A random sample, of 69 levels of 25 defects, was repeated in HSE06 in a cell about twice as large, at one k-point. In gaps over 2 eV the levels moved by 0.3% of the gap on average, the relaxation energies by 1.5% of their mean and the barriers by 5% of theirs. In narrower gaps those were 1.3%, 7% and 27%, the last mostly in a few cases. Cross-sections typically moved under twofold, but at worst by over 10⁵ (in Ge). By the later, fuller set of those repeats, about one in nine distances between the minima, and one in seven Huang–Rhys factors, moved by 10% or more. Searching 26 crossings in all coordinates changed their barriers by about 20% of their mean, and lowered 5 by over 0.1 eV. In a small cell, VASP's HSE06 repeated 172 sums of the two relaxation energies to 0.3% of their mean in the wider gaps, and to 0.5% in the narrower. In one more it ended in another electronic state, and was 55% higher. A barrier that rests on an extended curve is rough. Searching 47 defects again, with three times the random moves, found a state that was over 0.1 eV lower at 5 of their 154 stable charges (3%), all in oxides.", "definitions": "Q is the mass-weighted distance along the straight line from the higher charge's minimum (x = 0) to the lower's (x = 1). A charge's relaxation energy is its energy at the other's structure above its own minimum. Its phonon energy is from the cell's curvature along Q about that minimum, and its Huang–Rhys factor counts the phonons in its relaxation. A barrier on the curves is the least classical energy at which the two states meet, with the carrier at its band's edge. Tunnelling or a crossing off the line can make a real activation energy far lower, and a repulsive centre's field adds to it. Marcus's is (released − λ)²/4λ, for the mean relaxation energy λ, where the two are within twofold. A capture is inverted if it releases more than the final charge's relaxation energy. Light's energies are vertical ones, between the level and that band's edge. They're given where they lie in the gap and both charges keep the carrier on the defect, and don't show that it glows. A width is at half height, for a Gaussian. It takes one vibration along the line for all those in the cell, and so is narrower than they would give wherever soft and stiff ones both take part. A cross-section is for direct capture by many phonons alone, into one final structure, and is the coefficient over √(3kT/m), with the density-of-states mass. It leaves out capture through excited or hydrogen-like states, other vibrations, Auger capture and light, so a real one can be far larger. The carrier is taken to be in its band, though many oxides trap holes by themselves. A host's atom between the sites, with an empty site beside it, has sometimes just swung aside by about 1 Å, with its bonds whole. A small v is a vacancy.", "notes_with_values_in_HSE06_unless_they_name_another_method": ["In this host HSE06 traps a hole with no defect, about 0.35 eV from its band's edge. So a defect binds one only by as much as its level is deeper than that.", "Some of these results are doubtful; see the notes after them."], "band_gap_eV": {"HSE06": 5.62, "DD-r²SCAN": 6.33, "HISS": 6.49, "r²SCAN": 4.47}, "level_above_valence_band_eV": {"HSE06": 0.94, "DD-r²SCAN": 1.15, "HISS": 1.18, "r²SCAN": -0.19}, "distance_between_the_minima_u½Å": {"HSE06": 3.14, "DD-r²SCAN": 3.13, "HISS": 2.97, "r²SCAN": 9.61}, "longest_move_of_an_atom_Å": {"HSE06": 0.28, "DD-r²SCAN": 0.28, "HISS": 0.26, "r²SCAN": 0.96}, "part_of_each_relaxation_energy_from_ions_beyond_the_cell_eV": 0.29, "states": [{"charge": 2, "net_spin_μB": 3, "structure_in_HSE06": "One Cu lies 0.91 Å from a 7-fold site of Hf, with 4 O at 1.79 to 1.86 Å. Of the host's other atoms, these have drawn together: O–Hf from 3.44 to 2.66 Å.", "relaxation_is_a_rough_one_from_an_extended_curve_in": "r²SCAN", "relaxation_energy_eV": {"HSE06": 1.16, "DD-r²SCAN": 1.18, "HISS": 1.3, "r²SCAN": 0.55}, "phonon_energy_meV": {"HSE06": 30, "DD-r²SCAN": 30, "HISS": 34, "r²SCAN": 26}, "Huang_Rhys_factor": {"HSE06": 33.0, "DD-r²SCAN": 33.0, "HISS": 34.0, "r²SCAN": 14.0}}, {"charge": 1, "net_spin_μB": 4, "structure_in_HSE06": "One Cu lies 0.62 Å from a 7-fold site of Hf, with 5 O at 1.92 to 2.41 Å. Of the host's other atoms, these have drawn together: O–Hf from 3.44 to 2.68 Å.", "relaxation_energy_eV": {"HSE06": 1.2, "DD-r²SCAN": 1.24, "HISS": 1.36, "r²SCAN": 1.75}, "phonon_energy_meV": {"HSE06": 27, "DD-r²SCAN": 27, "HISS": 30, "r²SCAN": 33}, "Huang_Rhys_factor": {"HSE06": 38.0, "DD-r²SCAN": 39.0, "HISS": 39.0, "r²SCAN": 47.0}}], "electron_capture": {"reaction": "Cu_Hf(+2) + e⁻ → Cu_Hf(+1)", "centre": "attractive", "energy_released_eV": {"HSE06": 4.68, "DD-r²SCAN": 5.18, "HISS": 5.32, "r²SCAN": 4.66}, "barrier_on_the_curves_eV": {"HSE06": "over 2.5", "DD-r²SCAN": "over 2.5", "HISS": "over 2.5", "r²SCAN": "over 2.5"}, "Marcus's_barrier_eV": {"HSE06": "over 2.5", "DD-r²SCAN": "over 2.5", "HISS": "over 2.5"}, "emitted_light_eV": {"HSE06": 3.47, "DD-r²SCAN": 3.94, "HISS": 3.96, "r²SCAN": 2.9}, "its_width_at_0_K_eV": {"HSE06": 0.53, "DD-r²SCAN": 0.53, "HISS": 0.57, "r²SCAN": 0.4}, "doubts_on_the_cross_section": "In HSE06 the capture releases over three times its relaxation energy, where one vibration gives far too little, and other routes usually take over. An attractive centre often captures much faster through its hydrogen-like states.", "direct_multiphonon_cross_section_at_300_K_cm²": {"HSE06": "under 1e-24", "DD-r²SCAN": "under 1e-24", "HISS": "under 1e-24"}, "in_HSE06": {"coupling_eV_per_u½Å": 0.0024, "coupling_taken_at": "Cu_Hf(+1)", "Sommerfeld_factor_at_300_K": 18.0}}, "hole_capture": {"reaction": "Cu_Hf(+1) + h⁺ → Cu_Hf(+2)", "centre": "repulsive", "energy_released_eV": {"HSE06": 0.94, "DD-r²SCAN": 1.15, "HISS": 1.18, "r²SCAN": -0.19}, "barrier_rests_on_an_extended_curve_in": "r²SCAN", "barrier_on_the_curves_eV": {"HSE06": 0.01, "DD-r²SCAN": 0.0, "HISS": 0.0, "r²SCAN": "0.5 to 0.9, by where the extension begins"}, "Marcus's_barrier_eV": {"HSE06": 0.01, "DD-r²SCAN": 0.0, "HISS": 0.0}, "absorbed_light_that_frees_the_carrier_eV": {"HSE06": 2.15, "DD-r²SCAN": 2.39, "HISS": 2.53, "r²SCAN": 1.56}, "direct_multiphonon_cross_section_at_300_K_cm²": {"HSE06": 1.9e-17, "DD-r²SCAN": 3.3e-17, "HISS": 2.2e-17}, "its_range_among_the_hybrids_in_decades": 0.2, "in_HSE06": {"coupling_eV_per_u½Å": 0.0075, "coupling_taken_at": "Cu_Hf(+2)", "Sommerfeld_factor_at_300_K": 0.016, "coefficient_at_300_K_cm³_per_s": 1.4e-10, "cross_section_cm²": {"150 K": 6.3e-18, "450 K": 2.9e-17}, "its_activation_energy_near_300_K_eV": 0.03}}, "agreement_between_methods": {"the_level_lies": {"in the gap's lower half": "HSE06, DD-r²SCAN and HISS", "outside the gap": "r²SCAN"}, "the_lower_barrier_on_the_curves_is": {"the hole's": "HSE06, DD-r²SCAN and HISS"}, "the_electron's_capture_is": {"inverted": "HSE06, DD-r²SCAN, HISS and r²SCAN"}, "the_hole's_capture_is": {"not inverted": "HSE06, DD-r²SCAN, HISS and r²SCAN"}, "range_of_λ_among_the_hybrids_as_percent_of_its_mean": 12}, "atoms_in_HSE06": {"orbital_that_takes_the_carrier": "By Löwdin's projections at x = 0.5 and one k-point, which can make like atoms differ, it has 41% on Cu1 (mostly d), 13% on O3 (mostly p), 13% on O1 (mostly p), 12% on O2 (mostly p) and 10% on O4 (mostly p), and 1% on the half of the atoms that is furthest from the defect.", "bonds_and_near_distances_that_change_most_Å_from_+2_to_+1": ["O6–Cu1 2.777 → 2.412", "O4–Cu1 1.862 → 2.023", "O3–Cu1 1.826 → 1.980", "O2–Cu1 1.810 → 1.947", "Zr1–O1 2.335 → 2.208", "O1–Cu1 1.795 → 1.918"], "columns": "atom | place at x = 0, in Å from the defect's middle | move to x = 1, in Å | moments at x = 0 and 1, in μB | Bader charges likewise", "nearest_atoms": ["Cu1 | 0.00 0.00 0.00 | 0.01 -0.28 -0.01 | 0.01 0.76 | 1.38 1.28", "O1 | -1.24 0.14 1.29 | -0.08 -0.03 0.02 | 0.01 0.07 | -1.20 -1.32", "O2 | 1.19 0.47 -1.28 | 0.05 0.02 -0.03 | 0.01 0.07 | -1.22 -1.34", "O3 | 1.30 0.41 1.21 | 0.05 -0.01 0.06 | 0.01 0.08 | -1.22 -1.33", "O4 | -1.42 0.11 -1.20 | -0.09 0.04 -0.07 | 0.02 0.08 | -1.24 -1.33", "O5 | -0.78 2.46 -0.70 | 0.00 0.00 0.00 | 0.00 0.00 | -1.38 -1.38", "O6 | -0.64 -2.62 -0.64 | 0.00 0.11 -0.01 | 0.86 0.86 | -0.79 -0.80", "Zr1 | -2.86 -0.95 2.58 | 0.02 0.04 -0.03 | 0.00 0.01 | 2.76 2.75"]}, "curves_in_HSE06": {"columns": "x | Q in u½Å | the cell's energy in eV above its own minimum, of Cu_Hf(+2) | of Cu_Hf(+1). Brackets mark a point that the curve leaves out, as one charge's electrons are changing their state there or before it, and a dash one that wasn't obtained.", "points": ["-1.50 | -4.71 | 2.591 | 6.000", "-1.11 | -3.48 | 1.402 | 4.303", "-0.74 | -2.32 | 0.611 | 2.908", "-0.38 | -1.19 | 0.155 | 1.793", "0.00 | 0.00 | 0.000 | 0.918", "0.25 | 0.79 | 0.062 | 0.504", "0.50 | 1.57 | 0.240 | 0.219", "0.75 | 2.36 | 0.518 | 0.053", "1.00 | 3.14 | 0.872 | 0.000", "1.40 | 4.41 | 1.288 | 0.130", "1.87 | 5.88 | 1.717 | 0.586", "2.37 | 7.44 | (2.444) | 1.345", "3.01 | 9.46 | – | 2.799"]}, "host_crystal": {"primitive_cell_Å": ["0.0000 5.0511 0.0000", "-0.0077 0.0000 5.0781", "5.2654 0.0000 -0.0080"], "supercell_matrix": [[-2, 1, -1], [1, -2, -1], [-1, -2, 1]], "nearest_image_Å": 12.5, "means_over_directions_in_r²SCAN": {"optical_permittivity": 4.88, "static_permittivity": 23.6, "mean_longitudinal_optical_phonon_meV": 83}, "masses_of_one_band_and_valley_in_HSE06": {"electron": {"density_of_states": 1.8, "harmonic_mean": 1.8}, "hole": {"density_of_states": 2.5, "harmonic_mean": 1.7}}}, "notes_on_the_results": {"notes_with_values_in_HSE06_unless_they_name_another_method": ["The search for starts, in HSE06 or r²SCAN, met a state well under its own lowest Cu_Hf(+2), at this charge or another, in which the host had rearranged further or another defect had formed. That state wasn't taken as a start.", "This Cu_Hf(+1) lies 0.29 eV above the lowest that was found at that charge, and so is metastable. The level between the two charges' lowest states is at 0.65 eV from the valence band's edge.", "Cu_Hf(+1) is never the lowest charge (a negative U), by at least 0.08 eV: +2 and 0 are equal at 0.57 eV from the valence band's edge.", "The search for starts, in HSE06 or r²SCAN, met a state well under its own lowest Cu_Hf(+1), at this charge or another, in which the host had rearranged further or another defect had formed. That state wasn't taken as a start.", "At the other charge's structure Cu_Hf(+1) has a lower electronic state than the one whose values are given: by 0.38 eV in r²SCAN (net spin 2 μB).", "In r²SCAN an atom ended over 0.25 Å from its start, so the values are for another structure than HSE06's.", "In r²SCAN the level lies outside the gap, so one of the two charges would give up its carrier to a band.", "In r²SCAN a curve has a hump between the minima, so the straight line is a poor path, and its barriers, phonon energies and cross-sections may be far off."]}, "run_times": ["HSE06 relaxation and search for lower electronic states in our DFT code, 4 runs (144 atoms): 44 to 82 s each on one H100.", "HSE06 in our DFT code: both charges' relaxations, the points of both curves, and the searches for lower electronic states (144 atoms): 358 s on one H100.", "HSE06 relaxation of the perfect supercell, and band edges in the primitive cell, in our DFT code (144 atoms): 24 s on one H200.", "HSE06 electron–phonon couplings with the band edges in our DFT code (144 atoms): 206 s on one H100.", "DD-r²SCAN in our DFT code: both charges' relaxations, the points of both curves, and the searches for lower electronic states (144 atoms): 513 s on one H100.", "DD-r²SCAN relaxation of the perfect supercell, and band edges in the primitive cell, in our DFT code (144 atoms): 24 s on one H200.", "HISS in our DFT code: both charges' relaxations, the points of both curves, and the searches for lower electronic states (144 atoms): 524 s on one H100.", "HISS relaxation of the perfect supercell, and band edges in the primitive cell, in our DFT code (144 atoms): 34 s on one H200.", "r²SCAN in our DFT code: both charges' relaxations, the points of both curves, and the searches for lower electronic states (144 atoms): 1,891 s on 32 vCPUs (Intel Xeon).", "r²SCAN relaxation of the perfect supercell, and band edges in the primitive cell, in our DFT code (144 atoms): 17 s on 32 vCPUs (AMD EPYC)."]}